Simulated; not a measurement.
{"formula": "Nd3Au3Sb4", "space_group": "I-43d", "property": "band gap", "method": {"name": "HSE06, without phonons or spin–orbit coupling, but for the values that name the coupling", "program": "our DFT code", "known_error": "In our tests on six semiconductors with 4f electrons in the core, HSE06's gap was narrower than the measured one, mostly an edge of absorption, by 0.35 eV on average and by up to 0.6."}, "notes": ["HSE06's band edges were sought on its k-mesh, at points where the ground state's bands lie at or near their edges, and where its own levels pointed to a narrower gap. So a place that symmetry doesn't fix is usually taken from those bands, and is only rough.", "Real 4f levels can lie within the gap, and absorb light below it.", "Coordinates of k are in the reciprocal axes of the conventional cell.", "The remaining notes are on the crystal's structure and ground state.", "Nd is calculated as trivalent, with its 4f electrons held in the core, so their moment and levels are left out. Its PAW file is pslibrary's, regenerated with an added f projector that was set by agreement with VASP.", "The ground state's values with spin–orbit coupling are our DFT code's without it, plus the changes that VASP finds in r²SCAN, since our DFT code can't add it with our PAW files that hold 4f electrons in the core."], "caution": "The crystal's structure or ground state is in some doubt; see the notes after the results.", "structure": {"cell": {"a": 10.028}, "sites": [["Nd", "12a", 0.375, 0, 0.25], ["Au", "12b", 0.875, 0, 0.25], ["Sb", "16c", 0.0857, 0.0857, 0.0857]], "relaxed_in": "r²SCAN+rVV10", "starting_structure": "a calculated one from the Open Quantum Materials Database"}, "values": {"band_gap_eV": 0.88, "gap_type": "indirect", "valence_top_at": "near k = (0.34, 0, 0)", "conduction_bottom_at": "Γ", "least_direct_gap_eV": 1.06, "least_direct_gap_at": "Γ", "band_gap_with_spin_orbit_eV": 0.73, "least_direct_gap_with_spin_orbit_eV": 0.94}, "ground_state": {"method": "r²SCAN+rVV10", "program": "our DFT code", "energy_above_hull_meV_per_atom": 0, "band_gap_eV": 0.71, "band_gap_with_spin_orbit_eV": 0.57, "magnetic_order_without_4f_moments": "none"}, "notes_on_the_results": {"notes": ["At their nearest, the two edges' k-points lie 0.21 Å⁻¹ apart.", "The gap with spin–orbit coupling is HSE06's, less the 0.15 eV that the coupling takes from the gap in VASP's r²SCAN on this structure. That is only an estimate, and may be too wide, since VASP's band edges weren't searched for. The least direct gap with it is estimated in the same way. The coupling can't be added in our DFT code, since our PAW files with 4f electrons in the core are only scalar-relativistic.", "The remaining notes are on the crystal's structure and ground state.", "The ground state's band edges weren't searched for again with spin–orbit coupling, so its gap with that may be too wide."]}, "run_times": {"this_property": ["Our DFT code, HSE06 single point with band energies (20 atoms, 3×3×3 k-mesh, bands at 3 k-points): 3.4 min on 16 vCPUs (AMD EPYC)."]}}